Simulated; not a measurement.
{"formula": "RuRh2Pd2", "space_group": "P-3m1", "property": "optical response and colour of a metal", "method": {"name": "r²SCAN", "program": "dft", "known_error": "In our tests on 21 metals, its reflectance near 633 nm missed the measured one by 4 percentage points in the median, but by 19 to 28 in copper, TiN and AuAl₂, and in an earlier test by 38 in VN."}, "notes": ["The spectrum is that of independent particles, without local fields or spin–orbit coupling. The free electrons' damping isn't calculated, but taken as 0.1 eV. The transitions between bands are smeared by 0.1 eV, and their lifetimes, which would smooth peaks and dips, are left out.", "A reflectance is a flat surface's at normal incidence, and the colour is that of its mirror reflection in daylight. They and ε are means over polarisations. The film is free-standing and has that mean ε, and the sunlight is AM1.5G. The sphere is far smaller than the wavelength, and a value for a range is a mean over photon energy.", "The lowest plasmon is taken as the first energy at which ε₁ rises through zero with an ε₂ under 2, or under 5 if that zero is sharp. The strongest peak of energy loss can lie far higher. Over 8 eV ε₁ often grazes zero, so the plasmon can be many eV wide, and another zero could have counted. Its energy hasn't been tested against measurement."], "values": {"unscreened_plasma_energy_of_free_electrons_eV": 6.93, "least_unscreened_plasma_energy_over_polarisations_eV": 4.99, "polarisation_of_plasmon_and_onset": "across c", "lowest_plasmon_eV": 8.91, "interband_onset_eV": null, "reflectance_percent": {"450 nm": 75, "550 nm": 78, "633 nm": 81, "650 nm": 81}, "permittivity_at_633_nm": {"ε1": -31, "ε2": 28}, "interband_ε2": {"0.5 eV": 193, "0.75 eV": 124, "1 eV": 96, "1.25 eV": 70, "1.5 eV": 46, "2 eV": 27, "3 eV": 15, "5 eV": 4.1}, "plasmonic_quality_−ε1/ε2_at_633_nm": 1.1, "colour_CIELAB": {"L*": 91, "a*": 1, "b*": 2, "C*": 2}, "sunlight_absorbed_by_an_opaque_piece_percent": 19, "daylight_through_a_10_nm_film_percent": 12, "width_of_hyperbolic_range_eV": 0.0, "absorption_of_a_small_sphere_in_water_um2_per_um3": {"400 to 700 nm": 7.5, "700 to 1350 nm": 1.5}, "mean_interband_ε2_from_800_to_2500_nm": 100}, "structure": {"cell": {"a": 2.704, "c": 11.176}, "sites": [["Ru", "1a", 0, 0, 0], ["Rh", "2d", "1/3", "2/3", 0.1897], ["Pd", "2d", "1/3", "2/3", 0.6055]], "relaxed_in": "r²SCAN", "starting_structure": "a calculated one from the Alexandria database"}, "ground_state": {"method": "r²SCAN", "program": "dft", "energy_above_hull_meV_per_atom": 28, "magnetic_order": "none"}, "notes_on_the_results": {"notes": ["The free electrons' plasma energy is 6.93 eV (7.7 across c and 5.0 along c). The plasmon is given for light polarised across c, where the crystal conducts best. With the transitions between bands, the lowest plasmon lies at 8.91 eV, where that polarisation's ε₁ rises through zero and ε₂, with the free electrons' part, is 1.2.", "For light polarised across c, the ε₂ of the transitions between bands is already over 1 at 0.3 eV, the lowest energy that is looked at, so no onset is given. A clear window, in which it stays under 1 just above the plasmon, is looked for only where the plasmon lies under 5 eV.", "The absorption of a small sphere of it in water has no strong, clear peak between 0.5 and 5 eV, but rises to 103 μm² per μm³ by 5 eV. The sphere's plasmon needs ε₁ near −3.5 and a small ε₂."]}, "run_times": {"this_property": ["r²SCAN single point with independent-particle optics (5 atoms, 972 k-points, 96 bands, k·p interpolation between the k-points): 84 s on 4 vCPUs (AMD EPYC)."]}}